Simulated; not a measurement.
{"formula": "La2PdAl4Ge2", "space_group": "I4/mmm", "property": "electric field gradients and quadrupole couplings", "method": {"name": "r²SCAN", "program": "our DFT code", "known_error": "In our tests on 74 crystals, 83 quadrupole couplings of various elements lay typically 10% from the measured ones, and within 25% four times in five, though small ones can be far off."}, "notes": ["The gradients are for atoms at rest. Vzz is the tensor's principal value of largest size. A coupling is the size of eQVzz/h, for the isotope's tabulated quadrupole moment Q (Stone, IAEA, INDC(NDS)-0833, 2021).", "The gradient at Pd is what is left of large parts that cancel. In our repeats of gradients over 0.3 × 10²¹ V/m² that passed our other checks, our DFT code's and VASP's sizes differed by over a quarter at 3 of 36 sites of Pd and 12 of 55 of Pt."], "caution": "Some of these results are doubtful; see the notes after them.", "structure": {"cell": {"a": 4.34, "c": 20.093}, "sites": [["La", "4e", 0, 0, 0.1841], ["Pd", "2a", 0, 0, 0], ["Al", "8g", 0, 0.5, 0.0674], ["Ge", "4e", 0, 0, 0.3443]], "relaxed_in": "r²SCAN", "starting_structure": "a calculated one, made by putting other elements into a structure from the Materials Project or the Crystallography Open Database and relaxing it with the learned potential PET-OMat"}, "values": {"sites": {"La": {"Vzz_1e21_V_per_m2": 5.17, "asymmetry": 0.0, "isotope": "139La", "quadrupole_coupling_size_MHz": 25.7, "highest_NQR_line_MHz": 5.52}, "Pd": {"Vzz_1e21_V_per_m2": 1.07, "asymmetry": 0.0, "isotope": "105Pd", "quadrupole_coupling_size_MHz": 17.0, "highest_NQR_line_MHz": 5.11}, "Al": {"Vzz_1e21_V_per_m2": 3.38, "asymmetry": 0.53, "Vzz_axis": "at right angles to c", "isotope": "27Al", "quadrupole_coupling_size_MHz": 12.0, "highest_NQR_line_MHz": 3.42}, "Ge": {"Vzz_1e21_V_per_m2": 1.46, "asymmetry": 0.0, "isotope": "73Ge", "quadrupole_coupling_size_MHz": 6.9, "highest_NQR_line_MHz": 1.15}}}, "ground_state": {"method": "r²SCAN", "program": "our DFT code", "energy_above_hull_meV_per_atom": 36, "magnetic_order": "none"}, "notes_on_the_results": {"notes": ["By Löwdin's projections, Al's p orbital along the axis of Vzz holds 0.54 electrons, and the two across it 0.76 each on average. These counts move charge from anions to cations, so they compare only between sites with like neighbours, and to about 0.03 electron. In our tests such counts followed large changes of a gradient, but not always those of about 10%.", "At La, Pd and Ge, a coarser mesh of k-points may change the gradient by up to a quarter, or by 0.04 × 10²¹ V/m² where it is small."]}, "run_times": {"this_property": ["Our DFT code, r²SCAN single point with electric field gradients (9 atoms, 2,048 k-points): 14 s on 16 vCPUs (AMD EPYC).", "Our DFT code, r²SCAN single point with electric field gradients (9 atoms, 1,125 k-points): 25 s on 4 vCPUs (AMD EPYC).", "Our DFT code, r²SCAN single point (9 atoms, 512 k-points): 22 s on 4 vCPUs (AMD EPYC).", "Together these used 6.9 vCPU-minutes."]}}